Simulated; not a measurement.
{"formula": "Lu2FeS4", "space_group": "Fd-3m", "property": "infrared spectrum", "method": {"name": "r²SCAN, from the harmonic vibrations at Γ and the Born charges, with those charges from Berry phases, and with the electronic permittivity in HSE06", "program": "dft", "known_error": "In our tests of r²SCAN on 200 measured infrared and Raman lines of 41 crystals, half of the frequencies were within 1.6% and nine in ten within 7%, soft ones worst, but no intensity was compared with a measurement; none of those tests was on a magnet."}, "notes": ["In our tests HSE06's electronic permittivity was 5% below the measured one in MnO, and 7 to 25% below PBEsol+U's in four oxides.", "By symmetry, the optical modes are A1g + Eg + 3T2g, seen in Raman spectra alone; 4T1u, seen in infrared spectra alone; and 2A2u + 2Eu + T1g + 2T2u, seen in neither.", "Only a few kinds of bond are examined in naming a mode's motion, so it may also stretch others.", "The magnetic order has less symmetry than the atoms, and the modes are averaged over its domains, so any splitting that it causes is left out.", "The lines are at their harmonic, transverse frequencies. Stability away from Γ wasn't calculated. Intensities are areas, averaged over directions and for a mole of the formula as it's written. A relative one has the largest as 100, and is null where symmetry forbids the line. Only the main shares of the kinetic energy are given.", "The remaining notes are on the crystal's structure and ground state.", "r²SCAN can choose the wrong magnetic order, or give one to a crystal that really has none."], "caution": "The crystal's structure or ground state is in some doubt; see the notes after the results.", "structure": {"origin_choice": 2, "cell": {"a": 10.797}, "sites": [["Lu", "16c", 0, 0, 0], ["Fe", "8b", 0.375, 0.375, 0.375], ["S", "32e", 0.2474, 0.2474, 0.2474]], "relaxed_in": "r²SCAN", "starting_structure": "a measured one from the Crystallography Open Database"}, "values": {"infrared_active_lines": 4, "strongest_line_cm-1": 188, "its_intensity_km_per_mol": 2013, "total_intensity_km_per_mol": 3411, "highest_polar_longitudinal_frequency_cm-1": 349, "lines": [{"frequency_cm-1": 51, "symmetry": "T2u", "relative_intensity": null, "raman_active": false, "kinetic_energy": "Lu 88%"}, {"frequency_cm-1": 87, "symmetry": "Eu", "relative_intensity": null, "raman_active": false, "kinetic_energy": "Lu 94%"}, {"frequency_cm-1": 90, "symmetry": "T1u", "relative_intensity": 0, "raman_active": false, "kinetic_energy": "Lu 65%, Fe 25%"}, {"frequency_cm-1": 140, "symmetry": "T2g", "relative_intensity": null, "raman_active": true, "kinetic_energy": "Fe 87%"}, {"frequency_cm-1": 166, "symmetry": "A2u", "relative_intensity": null, "raman_active": false, "kinetic_energy": "Lu 97%"}, {"frequency_cm-1": 181, "symmetry": "T1u", "relative_intensity": 0, "raman_active": false, "kinetic_energy": "Fe 56%, Lu 44%"}, {"frequency_cm-1": 188, "symmetry": "T1u", "relative_intensity": 100, "raman_active": false, "kinetic_energy": "S 78%, Lu 21%"}, {"frequency_cm-1": 211, "symmetry": "T1g", "relative_intensity": null, "raman_active": false, "kinetic_energy": "S 100%"}, {"frequency_cm-1": 212, "symmetry": "Eg", "relative_intensity": null, "raman_active": true, "kinetic_energy": "S 100%"}, {"frequency_cm-1": 214, "symmetry": "T2u", "relative_intensity": null, "raman_active": false, "kinetic_energy": "S 88%"}, {"frequency_cm-1": 249, "symmetry": "Eu", "relative_intensity": null, "raman_active": false, "kinetic_energy": "S 94%"}, {"frequency_cm-1": 259, "symmetry": "T2g", "relative_intensity": null, "raman_active": true, "kinetic_energy": "S 94%"}, {"frequency_cm-1": 277, "symmetry": "T1u", "relative_intensity": 68, "raman_active": false, "kinetic_energy": "S 86%", "motion": "stretches Fe–S"}, {"frequency_cm-1": 303, "symmetry": "T2g", "relative_intensity": null, "raman_active": true, "kinetic_energy": "S 92%", "motion": "stretches Fe–S"}, {"frequency_cm-1": 325, "symmetry": "A2u", "relative_intensity": null, "raman_active": false, "kinetic_energy": "S 97%", "motion": "stretches Fe–S"}, {"frequency_cm-1": 347, "symmetry": "A1g", "relative_intensity": null, "raman_active": true, "kinetic_energy": "S 100%", "motion": "stretches Fe–S"}]}, "ground_state": {"method": "r²SCAN", "program": "dft", "energy_above_hull_meV_per_atom": 49, "magnetic_order": "antiferromagnetic"}, "notes_on_the_results": {"notes": ["The Born charges, as means over directions and each element's atoms, are 3.86 for Lu, 2.66 for Fe and −2.59 for S. A line's dipole needn't follow from the mean Born charges, since their principal values run from −3.29 to −2.25 for S. A flat surface's strongest phonon polariton, at which the permittivity is −1, lies at 337 cm⁻¹, and most of its motion is that of lines of higher frequency than the one at 188 cm⁻¹.", "The open shell's electrons have several states, with different dipoles. 12 of the 15 moved cells for the Born charges took their starting electrons from the resting crystal, and each one's energy shows that it kept that state.", "With an atom moved, some runs found a state of the electrons up to 4 meV lower in their cell of 28 atoms. So the state of the ground state's own run, which the vibrations and the Born charges are for, isn't this method's lowest, and may be a saddle point. The lower one may have other charges.", "The remaining notes are on the crystal's structure and ground state.", "In its magnetic order, a distortion strains the crystal by up to 0.6% and shifts atoms by up to 0.02 Å, which is averaged out in the structure that is given.", "Without a U, the gap in r²SCAN of a compound with moments on an open d shell can be several times too narrow."]}, "run_times": {"this_property": ["r²SCAN finite-difference Γ-point phonons with their ground state (28 atoms, 72 k-points, spin-polarised): 24 min on 16 vCPUs (Intel Xeon).", "r²SCAN single point with Berry-phase polarisation, 16 runs (28 atoms, 100 k-points, spin-polarised): 55 s to 8.6 min each on 16 vCPUs, summing to 61 min.", "r²SCAN series of single points with Berry-phase polarisation, all started from the first one's electrons, 3 runs (28 atoms, 100 k-points, spin-polarised): from 33 min (3 cells) to 2.0 h (7 cells) on 16 vCPUs (Intel Xeon), summing to 3.3 h.", "HSE06 single point (28 atoms, 18 k-points, spin-polarised): 1.9 min on 16 vCPUs (Intel Xeon).", "HSE06 DFPT permittivity and Born charges with their ground state (28 atoms, 18 k-points, further k-points of its own for the field's response, spin-polarised): 33 min on 32 vCPUs (Intel Xeon).", "Together these used 94 vCPU-hours."]}}